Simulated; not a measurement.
{"formula": "Sr2ZnPtO6", "space_group": "C2/m", "property": "magnetocrystalline anisotropy and orbital moments", "method": {"name": "r²SCAN with spin–orbit coupling, by second variation with a local stand-in for r²SCAN's exchange–correlation kernel in the spins' response", "program": "dft", "known_error": "On 20 ferromagnetic metals in our tests, given their measured structures and orders, it had the measured easy direction for 15 and the anisotropy constant within a factor of two for 10, but another order can reverse its sign."}, "notes": ["These values belong to the calculated collinear order, which may well not be the real one, and another order would have others.", "The finest k-mesh has 2,744 points, with 78 empty bands and a smearing of 0.1 eV.", "An element's sites are numbered as they come in the structure.", "The remaining notes are on the crystal's structure and ground state.", "Without a U, r²SCAN can turn an insulating oxide or halide with moments into a metal.", "The magnetic orders were compared without spin–orbit coupling, which is strong on Pt, and can change which is lowest.", "r²SCAN can give a metal moments that are too large, or that the real one lacks, and can choose the wrong order."], "caution": "The crystal's structure or ground state is in some doubt; see the notes after the results.", "values": {"anisotropy_constant_MJ_per_m3": null}, "structure": {"cell": {"a": 9.667, "b": 5.567, "c": 5.678, "beta": 125.69}, "sites": [["Sr", "4i", 0.2502, 0, 0.7473], ["Zn", "2a", 0, 0, 0], ["Pt", "2d", 0, 0.5, 0.5], ["O", "4i", 0.256, 0, 0.1929], ["O", "8j", 0.0338, 0.2547, 0.2919]], "relaxed_in": "r²SCAN", "starting_structure": "a calculated one from the Open Quantum Materials Database"}, "ground_state": {"method": "r²SCAN", "program": "dft", "energy_above_hull_meV_per_atom": 34, "magnetic_order": "ferromagnetic"}, "notes_on_the_results": {"notes": ["None of the figures below is given as a value, since it is an oxide or a halide that comes out as a metal, which is often false and then spoils the anisotropy.", "Spin–orbit coupling is added to the collinear state by second variation. In r²SCAN the spin moments within atomic spheres are Pt 0.59, O2 0.18, O1 0.19 μB. The net spin moment gives μ₀M = 0.19 T.", "The easiest direction comes out as [−0.49 −0.09 1]. Spins along [−0.06 1 −0.04] cost 10.11 meV per magnetic atom more, and along [0.61 0.07 1], the hardest, 12.69. The barrier between the first two is K = 13.06 MJ/m³, to within about 2.43 from the k-points and their smearing.", "Orbital moments within atomic spheres, in second variation, with the spins along [−0.49 −0.09 1] and then along [−0.06 1 −0.04], and positive where parallel to the atom's spin: Pt 0.201 and 0.183; O2 0.027 and 0.025; O1 0.019 and 0.012 μB.", "The remaining notes are on the crystal's structure and ground state.", "The crystal's relaxation began in space group P-1 with 10 atoms in the primitive cell, and ended within 0.03 Å of the higher symmetry of space group C2/m.", "Spin–orbit coupling takes the ground state's density of states at the Fermi level from 0.37 to 0.26 per eV per atom.", "By the formula's charges, its Pt has four 5d electrons, and in an octahedron spin–orbit coupling usually leaves such an ion with no moment (J = 0). So the real crystal may well have no moments on Pt, and no order of them. In our tests K₂OsBr₆ and Ba₂YIrO₆ kept their moments even with the coupling, though both are really non-magnetic (Warzanowski et al., doi:10.1103/PhysRevB.108.125120, 2023; and Hammerath et al., arXiv:1707.06027, 2017)."]}, "run_times": {"this_property": ["r²SCAN single point with force-theorem magnetic anisotropy, 2 runs (10 atoms, 7×7×7 k-mesh, spin-polarised): 57 s and 4.8 min (14×14×14 k-mesh for the non-self-consistent bands) on 16 vCPUs.", "pymatgen, Ewald sums of magnetic dipoles: 1 s on 4 vCPUs (Intel Xeon).", "Together these used 92 vCPU-minutes."]}}